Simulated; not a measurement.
{"material": "amorphous SiO₂/largely crystalline HfO₂ with an oxide layer of 50% La and 50% Zr", "family": "dipole layers between amorphous silica and largely crystalline hafnia", "design": {"dopant": "Zr", "codopant": "La", "share": 50}, "added_cations_1e14_per_cm2": {"La": 3.63, "Zr": 3.63}, "method": "Learned potentials made this structure. NEP89 quenched the two films, and PET-MAD relaxed them, and then, with every mass set to 25 u, melted the middle of the stack at 5000 K, held it at 3200 K for 4.5 ps, cooled it to 1400 K in 9 ps and then to 100 K, and relaxed it. r²SCAN at 500 eV (PAW, Γ point, dipole correction) then relaxed it for up to 12 steps, towards 0.12 eV/Å. Atoms tagged 0 stayed where the potentials put them, and those tagged 2 moved as one body. The undoped stacks' and crystalline oxides' values were calculated beforehand in the DFT code, with the same PAW files. A threshold shift is the vacuum step of a blank, which is the same stack with a layer of HfO₂, less this stack's.", "check_against_measurements": "This method missed its check: for six elements, differences between mean shifts were 0.32 V off, where 0.25 was allowed and predicting no change gives 0.44. That supports a large change's direction, and not its size. The other quantities are unchecked. No measured shift was compared for Zr.", "limits": "There is no silicon channel, gate metal or fixed charge, and the layer was put at the interface by hand. The potentials have no explicit long-range electrostatics. PET-MAD's energies favour large dipoles more than r²SCAN's do, so it probably exaggerates differences between layers. The slab's free faces can set its gap. The melt's height is fixed by an assumed volume for each oxide, which the added thickness mostly repeats.", "note": "This is one small glass. Its step scatters from glass to glass by 0.6 to 1.2 V, depending on the layer, so only the mean of many is a prediction. A state's shares are as the DFT code divides it among the atoms, and another division would give other shares.", "zero_of_the_shifts": "The blank only adds HfO₂ to HfO₂, which should shift nothing, yet its vacuum step lies 0.26 ± 0.05 V from that of the stack with no layer, for an unknown cause. So the zero of these shifts is unsure by about that much, and those from the blank were mostly more negative than the measured ones.", "threshold_shift_of_all_cells_V": {"mean": -0.437, "standard_error": 0.067, "cells": 128, "mean_from_the_stack_with_no_layer": -0.173}, "r2SCAN": {"vacuum_step_hafnia_less_silica_eV": -1.345, "slab_gap_eV": 3.997, "highest_filled_state_shares": {"O": 0.95, "Si": 0.0, "Hf": 0.05, "La": 0.0, "Zr": 0.0}, "lowest_empty_state_shares": {"O": 0.41, "Si": 0.0, "Hf": 0.59, "La": 0.0, "Zr": 0.0}, "threshold_shift_V": -0.33, "largest_force_left_eV_per_angstrom": 0.088, "dopants": {"La": {"effective_coordination_number": 5.02, "oxygen_bond_angstrom": 2.439, "share_of_its_oxygens_on_Si": 0.58, "share_of_its_oxygens_on_Hf": 0.63}, "Zr": {"effective_coordination_number": 5.21, "oxygen_bond_angstrom": 2.079, "share_of_its_oxygens_on_Si": 0.33, "share_of_its_oxygens_on_Hf": 0.57}}, "Si_O_Si_bridges": 39, "oxygens_on_one_Si": 18, "O_O_bonds": 0}, "structure_from_the_learned_potentials": {"cell_angstrom": [10.5, 10.5, 30.0], "elements": "O O O Si O O O Si Si Si O O O O Si O O O O O O O O O O Si Si O O O Si Si O Si O O Si O O O Si Si Si O Si O O Si O O O O O O O O Si O Si O O Si Si O Si O Si Si O Si O O O Hf O O Hf O O Hf O O O Hf O O Hf Hf Hf O O Hf Hf O O O Hf Hf O O O O O O O Hf O Hf Hf Hf O O O O O O O Hf O O Hf O O Hf O Hf O O O Hf Hf O Hf O O O O O O O O Hf Hf O La La O Zr O O O O O La O O La O O Zr Zr O Zr O O O", "tags": "1001110110101101100000101001101011100010000010100111001000101100001101112212211111121222211122112122221221111212122211112211211111112121122221211111111111111111111111", "positions_angstrom": [[4.17, 7.66, 14.672], [8.244, 7.063, 5.402], [1.873, 1.411, 7.221], [5.278, 2.538, 15.411], [3.464, 5.737, 12.739], [2.371, 5.984, 10.365], [1.326, 9.439, 7.49], [7.156, 6.71, 10.924], [9.734, 2.655, 9.791], [7.905, 9.722, 8.697], [6.566, 1.518, 15.33], [9.821, 8.393, 6.68], [6.482, 6.652, 14.355], [0.204, 9.569, 11.753], [4.308, 3.884, 6.61], [2.157, 0.91, 11.955], [6.022, 2.342, 10.168], [9.495, 9.501, 9.027], [7.973, 9.884, 5.487], [5.726, 4.216, 5.887], [7.394, 2.097, 5.754], [3.8, 10.243, 7.715], [2.751, 8.892, 12.423], [7.485, 3.846, 7.804], [7.409, 5.895, 9.543], [7.238, 3.66, 6.191], [0.405, 1.994, 6.97], [2.066, 3.714, 12.162], [5.549, 6.887, 10.99], [1.698, 5.361, 7.957], [7.958, 6.394, 13.726], [2.68, 9.256, 8.338], [4.175, 4.039, 10.758], [1.799, 9.855, 11.476], [0.597, 2.44, 10.57], [7.784, 0.582, 7.817], [1.443, 4.853, 6.427], [3.001, 4.612, 5.916], [2.149, 8.056, 18.562], [8.394, 4.509, 5.412], [8.338, 4.94, 8.662], [3.43, 1.327, 7.611], [1.965, 6.646, 8.896], [0.536, 7.417, 8.953], [5.622, 7.476, 15.448], [4.382, 4.26, 8.214], [9.335, 4.21, 9.7], [0.031, 8.687, 8.083], [7.431, 8.528, 7.659], [2.308, 9.63, 9.917], [5.239, 4.431, 18.665], [8.763, 7.833, 13.665], [0.649, 3.451, 6.334], [0.347, 5.81, 5.623], [6.931, 10.219, 9.886], [4.195, 2.248, 6.523], [9.213, 5.822, 5.938], [9.158, 5.789, 7.565], [7.081, 1.162, 10.687], [9.852, 1.128, 6.09], [3.979, 1.994, 14.6], [1.301, 2.307, 11.983], [8.248, 0.815, 6.263], [3.086, 7.684, 8.278], [8.273, 8.459, 6.244], [10.147, 2.132, 8.366], [2.987, 4.88, 11.471], [4.698, 3.168, 9.522], [3.798, 1.894, 9.083], [10.309, 1.291, 14.372], [5.819, 8.813, 12.782], [7.7, 5.841, 12.215], [9.153, 1.146, 22.322], [5.23, 9.982, 23.023], [9.426, 10.433, 14.095], [3.956, 2.84, 24.22], [5.429, 6.303, 22.71], [7.678, 5.717, 19.382], [9.509, 8.054, 21.905], [3.79, 4.377, 20.124], [1.217, 0.862, 15.035], [2.436, 2.72, 19.993], [4.95, 2.646, 20.483], [2.849, 7.865, 23.967], [1.892, 6.704, 20.795], [1.061, 4.516, 22.527], [5.323, 2.769, 22.68], [7.783, 1.103, 23.858], [0.392, 6.512, 22.51], [10.394, 4.455, 18.558], [7.838, 9.682, 20.436], [8.757, 9.368, 12.334], [2.609, 4.518, 23.83], [3.41, 9.82, 24.415], [8.971, 4.008, 22.082], [7.622, 2.704, 19.931], [10.491, 2.714, 22.787], [3.524, 0.959, 20.156], [6.028, 8.251, 23.512], [6.878, 6.09, 24.208], [3.815, 4.423, 22.185], [6.343, 4.488, 22.303], [2.634, 5.14, 18.648], [8.743, 9.624, 23.821], [1.155, 8.46, 23.057], [8.972, 4.268, 20.054], [10.243, 2.561, 20.437], [5.89, 6.424, 18.662], [6.087, 2.527, 18.563], [8.004, 7.724, 23.382], [4.606, 2.535, 16.906], [9.152, 2.772, 24.34], [2.186, 0.804, 18.213], [1.478, 2.848, 24.392], [1.579, 6.274, 24.271], [1.133, 0.857, 22.852], [4.969, 9.725, 20.876], [6.158, 9.66, 19.238], [7.256, 8.044, 18.522], [7.181, 7.082, 21.654], [10.24, 9.953, 22.259], [3.883, 7.893, 22.309], [4.791, 8.183, 18.8], [0.889, 9.644, 18.634], [6.167, 0.16, 24.598], [8.518, 7.554, 20.099], [9.974, 5.992, 20.602], [10.367, 10.219, 20.332], [5.325, 6.466, 16.71], [3.403, 8.081, 20.277], [2.759, 1.322, 16.229], [8.6, 5.218, 14.654], [7.915, 4.416, 23.706], [2.381, 9.831, 20.388], [6.446, 1.041, 22.294], [4.754, 6.245, 20.463], [9.333, 2.087, 15.405], [6.677, 2.855, 24.188], [9.308, 6.149, 23.718], [3.833, 1.043, 22.344], [4.034, 6.131, 24.229], [8.782, 1.005, 19.886], [2.708, 1.239, 23.991], [4.909, 0.748, 18.743], [5.191, 10.321, 14.13], [8.49, 10.225, 16.362], [5.902, 3.933, 14.958], [0.911, 2.64, 18.57], [7.273, 0.564, 12.203], [0.188, 9.422, 16.75], [6.36, 8.9, 15.78], [7.368, 0.648, 18.318], [3.394, 9.998, 15.809], [1.739, 8.508, 15.259], [10.102, 7.945, 18.892], [1.593, 6.5, 16.418], [3.17, 5.049, 16.31], [0.119, 2.209, 13.089], [10.004, 1.114, 18.244], [4.374, 7.547, 12.449], [7.88, 3.532, 15.468], [8.549, 1.782, 10.398], [0.964, 6.348, 18.932], [7.458, 3.444, 17.33], [8.045, 8.078, 10.987], [1.81, 3.092, 16.798]]}, "structure_after_r2SCAN": {"cell_angstrom": [10.5, 10.5, 30.0], "elements": "O O O Si O O O Si Si Si O O O O Si O O O O O O O O O O Si Si O O O Si Si O Si O O Si O O O Si Si Si O Si O O Si O O O O O O O O Si O Si O O Si Si O Si O Si Si O Si O O O Hf O O Hf O O Hf O O O Hf O O Hf Hf Hf O O Hf Hf O O O Hf Hf O O O O O O O Hf O Hf Hf Hf O O O O O O O Hf O O Hf O O Hf O Hf O O O Hf Hf O Hf O O O O O O O O Hf Hf O La La O Zr O O O O O La O O La O O Zr Zr O Zr O O O", "tags": "1001110110101101100000101001101011100010000010100111001000101100001101112212211111121222211122112122221221111212122211112211211111112121122221211111111111111111111111", "positions_angstrom": [[3.993, 8.041, 14.526], [8.244, 7.063, 5.402], [1.873, 1.411, 7.221], [5.216, 3.132, 15.083], [3.524, 5.864, 12.739], [2.406, 6.043, 10.368], [1.326, 9.439, 7.49], [7.086, 6.827, 10.8], [9.824, 2.733, 9.778], [7.905, 9.722, 8.697], [6.42, 2.016, 15.115], [9.821, 8.393, 6.68], [6.299, 7.141, 14.019], [0.102, 9.825, 11.556], [4.308, 3.884, 6.61], [2.132, 1.038, 11.917], [6.075, 2.48, 10.052], [9.495, 9.501, 9.027], [7.973, 9.884, 5.487], [5.726, 4.216, 5.887], [7.394, 2.097, 5.754], [3.8, 10.243, 7.715], [2.512, 8.998, 12.406], [7.485, 3.846, 7.804], [7.362, 5.906, 9.49], [7.238, 3.66, 6.191], [0.405, 1.994, 6.97], [2.096, 3.845, 12.185], [5.484, 7.027, 10.917], [1.698, 5.361, 7.957], [7.834, 6.794, 13.55], [2.68, 9.256, 8.338], [4.181, 4.064, 10.762], [1.711, 10.0, 11.398], [0.784, 2.628, 10.402], [7.784, 0.582, 7.817], [1.443, 4.853, 6.427], [3.001, 4.612, 5.916], [2.056, 8.897, 18.197], [8.394, 4.509, 5.412], [8.338, 4.94, 8.662], [3.43, 1.327, 7.611], [1.965, 6.646, 8.896], [0.536, 7.417, 8.953], [5.515, 8.006, 15.159], [4.382, 4.26, 8.214], [9.354, 4.265, 9.704], [0.031, 8.687, 8.083], [7.431, 8.528, 7.659], [2.313, 9.702, 9.893], [5.117, 5.217, 18.395], [8.616, 8.226, 13.435], [0.649, 3.451, 6.334], [0.347, 5.81, 5.623], [7.08, 10.354, 9.962], [4.195, 2.248, 6.523], [9.213, 5.822, 5.938], [9.158, 5.789, 7.565], [7.124, 1.368, 10.642], [9.852, 1.128, 6.09], [3.91, 2.58, 14.288], [1.323, 2.472, 11.886], [8.248, 0.815, 6.263], [3.086, 7.684, 8.278], [8.273, 8.459, 6.244], [10.147, 2.132, 8.366], [3.049, 4.976, 11.493], [4.671, 3.209, 9.501], [3.798, 1.894, 9.083], [10.191, 1.635, 14.146], [5.484, 9.249, 12.448], [7.664, 6.04, 12.124], [8.985, 1.976, 22.028], [5.061, 10.812, 22.728], [9.392, 10.735, 13.878], [3.787, 3.67, 23.926], [5.26, 7.133, 22.416], [7.582, 6.536, 19.077], [9.352, 8.879, 21.621], [3.656, 5.169, 19.844], [1.153, 1.392, 14.799], [2.317, 3.493, 19.719], [4.812, 3.445, 20.207], [2.681, 8.695, 23.672], [1.768, 7.51, 20.423], [0.893, 5.346, 22.233], [5.154, 3.6, 22.386], [7.615, 1.933, 23.564], [0.223, 7.342, 22.216], [10.261, 5.241, 18.241], [7.719, 10.51, 20.183], [8.653, 9.654, 12.073], [2.441, 5.349, 23.535], [3.242, 10.65, 24.121], [8.798, 4.827, 21.791], [7.499, 3.524, 19.623], [10.322, 3.544, 22.493], [3.402, 1.743, 19.867], [5.86, 9.081, 23.217], [6.709, 6.92, 23.913], [3.647, 5.253, 21.89], [6.175, 5.318, 22.009], [2.477, 5.813, 18.353], [8.575, 10.454, 23.526], [0.986, 9.29, 22.763], [8.866, 5.086, 19.764], [10.127, 3.399, 20.159], [5.796, 7.213, 18.422], [5.956, 3.323, 18.282], [7.836, 8.554, 23.087], [4.516, 3.327, 16.556], [8.983, 3.603, 24.045], [2.115, 1.579, 17.926], [1.31, 3.679, 24.098], [1.411, 7.104, 23.977], [0.965, 1.687, 22.557], [4.815, 10.555, 20.585], [6.052, 10.473, 18.992], [7.172, 8.885, 18.204], [7.017, 7.917, 21.344], [10.072, 10.783, 21.964], [3.714, 8.723, 22.014], [4.705, 8.976, 18.517], [0.763, 10.466, 18.377], [5.998, 0.99, 24.303], [8.415, 8.363, 19.812], [9.828, 6.799, 20.324], [10.232, 11.036, 20.053], [5.332, 7.076, 16.478], [3.257, 8.874, 19.96], [2.69, 1.996, 15.942], [8.537, 5.781, 14.591], [7.747, 5.246, 23.411], [2.241, 10.624, 20.101], [6.278, 1.872, 21.999], [4.604, 7.043, 20.172], [9.198, 2.465, 15.125], [6.508, 3.685, 23.894], [9.139, 6.979, 23.423], [3.664, 1.874, 22.05], [3.866, 6.961, 23.935], [8.676, 1.839, 19.579], [2.54, 2.069, 23.696], [4.809, 1.554, 18.451], [5.053, 10.902, 13.742], [8.249, 10.705, 16.125], [5.954, 4.435, 14.537], [0.832, 3.464, 18.274], [7.141, 0.88, 12.195], [0.019, 10.152, 16.518], [6.243, 9.441, 15.365], [7.28, 1.412, 18.035], [3.356, 10.661, 15.564], [1.65, 9.187, 15.128], [10.012, 8.756, 18.651], [1.39, 7.16, 16.328], [3.07, 5.722, 16.04], [-0.017, 2.46, 12.796], [9.957, 1.945, 17.991], [4.262, 7.77, 12.334], [7.846, 4.019, 15.206], [8.662, 1.865, 10.462], [0.861, 7.143, 18.505], [7.354, 4.11, 17.027], [7.963, 8.204, 10.798], [1.714, 3.788, 16.438]]}, "run_times": ["melt and quench of 2 cells with the learned potential PET-MAD, 64 runs (166 atoms): 2,901 to 5,282 s each on 4 vCPUs (AMD EPYC, Intel Xeon).", "r²SCAN relaxation, 128 runs (166 atoms): 140 to 1,942 s each on 16 vCPUs (AMD EPYC, Intel Xeon).", "HSE06 single point, 4 runs (166 atoms): 425 to 568 s each on 16 vCPUs (AMD EPYC)."]}